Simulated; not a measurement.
{"formula": "Cd(NH3)2I2", "space_group": "C2/m", "property": "electric field gradients and quadrupole couplings", "method": {"name": "r²SCAN+rVV10", "program": "dft", "known_error": "In our tests on 74 crystals, 83 quadrupole couplings of various elements lay typically 10% from the measured ones, and within 25% four times in five, though small ones can be far off."}, "notes": ["The gradients are for atoms at rest. Vzz is the tensor's principal value of largest size. A coupling is the size of eQVzz/h, for the isotope's tabulated quadrupole moment Q (Stone, IAEA, INDC(NDS)-0833, 2021). A site's number counts its element's sites in the structure's order.", "Spin–orbit coupling is left out, which can move the gradients at and beside I. In our tests it moved some heavy elements' by next to nothing, and Bi's in Bi₂Se₃ by over half.", "Our tests had no ²H, and no ¹⁴N in a molecule. Where water or a CH₃, NH₃ or NH₄ group turns, a measured coupling is an average, and can be far smaller.", "The remaining notes are on the crystal's structure and ground state.", "The gap in r²SCAN+rVV10 is typically 20 to 30% too narrow, by our tests.", "With spin–orbit coupling a gap in r²SCAN+rVV10 is usually too narrow, so it needn't be nearer the real one than the gap without."], "structure": {"cell": {"a": 8.995, "b": 8.823, "c": 4.369, "beta": 90.46}, "sites": [["Cd", "2a", 0, 0, 0], ["N", "4i", 0.2521, 0, 0.0043], ["H", "4i", 0.2962, 0, 0.7906], ["H", "8j", 0.2059, 0.4075, 0.8849], ["I", "4h", 0, 0.2426, 0.5]], "relaxed_in": "r²SCAN+rVV10", "starting_structure": "a guess, made by putting other elements into another crystal's structure, and relaxing or resizing it with learned potentials"}, "values": {"sites": {"Cd": {"Vzz_1e21_V_per_m2": -17.3, "asymmetry": 0.02}, "N": {"Vzz_1e21_V_per_m2": -5.1, "asymmetry": 0.03, "isotope": "14N", "quadrupole_coupling_size_MHz": 2.52, "highest_NQR_line_MHz": 1.91}, "H1": {"Vzz_1e21_V_per_m2": 3.54, "asymmetry": 0.07, "isotope": "2H", "quadrupole_coupling_size_MHz": 0.245, "highest_NQR_line_MHz": 0.188}, "H2": {"Vzz_1e21_V_per_m2": 3.43, "asymmetry": 0.08, "isotope": "2H", "quadrupole_coupling_size_MHz": 0.237, "highest_NQR_line_MHz": 0.183}, "I": {"Vzz_1e21_V_per_m2": -16.2, "asymmetry": 0.21, "Vzz_axis": "along a", "isotope": "127I", "quadrupole_coupling_size_MHz": 270, "highest_NQR_line_MHz": 80.2}}}, "ground_state": {"method": "r²SCAN+rVV10", "program": "dft", "energy_above_hull_meV_per_atom": 0, "magnetic_order": "none"}, "notes_on_the_results": {"notes": ["By Löwdin's projections, I's p orbital along the axis of Vzz holds 1.94 electrons, and the two across it 1.87 each on average. These counts move charge from anions to cations, so they compare only between sites with like neighbours, and to about 0.03 electron. In our tests an imbalance of under 0.2 electron followed the gradient poorly."]}, "run_times": {"this_property": ["r²SCAN+rVV10 single point with electric field gradients (11 atoms, 216 k-points): 4 s on 16 vCPUs (AMD EPYC).", "r²SCAN+rVV10 single point (11 atoms, 216 k-points): 4 s on 16 vCPUs (AMD EPYC).", "Together these used 2.1 vCPU-minutes."]}}